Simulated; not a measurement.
{"series": "Loss of OMe2 from MCl5(OMe2) as a neutral molecule, in the gas", "what_changes": "the central atom, M", "about": "These values are gathered from the members' own records, and the series may have further members that aren't given here. A pair of members is compared in the methods that have both. The methods disagree on it if two put it in opposite orders, each by more than any stated margin, and it's otherwise too close to tell if one is within that margin. Signs are counted likewise. A percentage is null where the mean size is within the margin. Agreement between methods doesn't show that they're right.", "quantities": [{"quantity": "the reaction's enthalpy at 298 K, in kJ/mol", "methods_and_checks": ["Single points, in Gaussian bases, on PBE0-D3(BJ) structures, with shared vibrational and spin–orbit terms. CCSD(T) is in a triple-zeta basis, with MP2's correction to quadruple zeta. A member may never have been made. The check that follows covers only the members that are marked as within it. On 25 measured binding enthalpies of neutral ligands (mostly CO on transition metals, and amines and ethers on group 13), ωB97M-V is off by a mean of 13 kJ/mol (12%), and misses the marks that were set beforehand."], "members": [{"member": "NbCl5(OMe2)", "ωB97M-V": 76.6, "PBE0-D3(BJ)": 66.0, "r²SCAN-D4": 68.5, "ωB97M(2)": 79.8, "CCSD(T)": 79.3}, {"member": "MoCl5(OMe2)", "note": "It's within the check.", "ωB97M-V": 63.6, "PBE0-D3(BJ)": 56.6, "r²SCAN-D4": 60.3, "ωB97M(2)": 68.9, "CCSD(T)": 66.8}, {"member": "WCl5(OMe2)", "note": "It's within the check. WCl5 has a degenerate ground state, whose spin–orbit lowering (about 13 kJ/mol to first order) is treated only roughly, and may be missed in part or wholly. Every method shares that error.", "ωB97M-V": 77.4, "PBE0-D3(BJ)": 69.1, "r²SCAN-D4": 73.0, "ωB97M(2)": 81.1, "CCSD(T)": 77.9}], "agreement": {"margin": 4.0, "all methods": {"on_each_member's_sign": {"agree": 3, "disagree": 0}, "on_each_pair's_order": {"agree": 2, "disagree": 0, "too_close_to_tell": 1}}, "PBE0-D3(BJ) against ωB97M-V": {"on_each_member's_sign": {"agree": 3, "disagree": 0}, "on_each_pair's_order": {"agree": 2, "disagree": 0, "too_close_to_tell": 1}, "mean_difference": -8.63, "mean_absolute_difference_as_percent_of_the_mean_size": 11.9, "mean_absolute_difference_in_changes_between_members_as_percent_of_their_mean_size": 26.1}, "r²SCAN-D4 against ωB97M-V": {"on_each_member's_sign": {"agree": 3, "disagree": 0}, "on_each_pair's_order": {"agree": 2, "disagree": 0, "too_close_to_tell": 1}, "mean_difference": -5.27, "mean_absolute_difference_as_percent_of_the_mean_size": 7.3, "mean_absolute_difference_in_changes_between_members_as_percent_of_their_mean_size": 34.8}, "ωB97M(2) against ωB97M-V": {"on_each_member's_sign": {"agree": 3, "disagree": 0}, "on_each_pair's_order": {"agree": 2, "disagree": 0, "too_close_to_tell": 1}, "mean_difference": 4.07, "mean_absolute_difference_as_percent_of_the_mean_size": 5.6, "mean_absolute_difference_in_changes_between_members_as_percent_of_their_mean_size": 15.2}, "CCSD(T) against ωB97M-V": {"on_each_member's_sign": {"agree": 3, "disagree": 0}, "on_each_pair's_order": {"agree": 2, "disagree": 0, "too_close_to_tell": 1}, "mean_difference": 2.13, "mean_absolute_difference_as_percent_of_the_mean_size": 2.9, "mean_absolute_difference_in_changes_between_members_as_percent_of_their_mean_size": 19.6}}}, {"quantity": "the length of the bond that breaks, in Å", "methods_and_checks": ["Relaxed in PBE0-D3(BJ), in the DFT code. On 33 measured gas-phase bond lengths, PBE0-D3(BJ) is off by a mean of 0.009 Å (0.5%), and passes the marks that were set beforehand."], "members": [{"member": "NbCl5(OMe2)", "PBE0-D3(BJ)": 2.317}, {"member": "MoCl5(OMe2)", "PBE0-D3(BJ)": 2.273}, {"member": "WCl5(OMe2)", "PBE0-D3(BJ)": 2.19}]}]}